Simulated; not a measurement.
{"material": "amorphous SiO₂/largely crystalline HfO₂ with an oxide layer of W, at 3.6×10¹⁴ cations/cm²", "family": "thinner and thicker dipole layers between amorphous silica and largely crystalline hafnia", "design": {"dopant": "W", "codopant": null, "share": 50, "cations": 4}, "added_cations_1e14_per_cm2": {"W": 3.63}, "method": "Learned potentials made this structure. NEP89 quenched the two films, and PET-MAD relaxed them, and then, with every mass set to 25 u, melted the middle of the stack at 5000 K, held it at 3200 K for 4.5 ps, cooled it to 1400 K in 9 ps and then to 100 K, and relaxed it. r²SCAN at 500 eV (PAW, Γ point, dipole correction) then relaxed it for up to 12 steps, towards 0.12 eV/Å. Atoms tagged 0 stayed where the potentials put them, and those tagged 2 moved as one body. The undoped stacks' and crystalline oxides' values were calculated beforehand in the DFT code, with the same PAW files. A threshold shift is the vacuum step of a blank, which is the same stack with a layer of HfO₂, less this stack's. The blank's layer has as many cations as this one. What HSE06 adds to the blank is taken from a blank with eight. No cell was tested for whether bonds still join the silica to the hafnia.", "check_against_measurements": "At this dose the method failed its check. With La, Al and Y, mean shifts from the blank were 0.165 V off, where predicting no shift gives 0.166, though the three came out in the measured order. From the stack with no layer, which wasn't the check's zero, they were 0.05 V off. The measured values were interpolated or scaled from other doses, and the other elements and quantities are unchecked at this one. No measured shift was compared for W.", "limits": "There is no silicon channel, gate metal or fixed charge, and the layer was put at the interface by hand. The potentials have no explicit long-range electrostatics. PET-MAD's energies favour large dipoles more than r²SCAN's do, so it probably exaggerates differences between layers. The slab's free faces can set its gap. The melt's height is fixed by an assumed volume for each oxide, which the added thickness mostly repeats.", "note": "This is one small glass. Its step scatters from glass to glass by 0.6 to 1.2 V, depending on the layer, so only the mean of many is a prediction. A state's shares are as the DFT code divides it among the atoms, and another division would give other shares.", "zero_of_the_shifts": "The blank only adds HfO₂ to HfO₂, which should shift nothing, yet its vacuum step lies 0.21 ± 0.05 V from that of the stack with no layer, for an unknown cause. So the zero of these shifts is unsure by about that much, and those from the blank were mostly more negative than the measured ones. This layer's mean shift is negative from the blank and positive from the stack with no layer, so the calculation doesn't show which way it moves a threshold.", "threshold_shift_of_all_cells_V": {"mean": -0.189, "standard_error": 0.075, "cells": 126, "mean_from_the_stack_with_no_layer": 0.023}, "r2SCAN": {"vacuum_step_hafnia_less_silica_eV": -1.303, "slab_gap_eV": 2.833, "highest_filled_state_shares": {"Si": 0.0, "O": 0.96, "Hf": 0.04, "W": 0.0}, "lowest_empty_state_shares": {"Si": 0.02, "O": 0.35, "Hf": 0.01, "W": 0.62}, "threshold_shift_V": -0.633, "largest_force_left_eV_per_angstrom": 0.326, "dopants": {"W": {"effective_coordination_number": 4.68, "oxygen_bond_angstrom": 1.837, "share_of_its_oxygens_on_Si": 0.17, "share_of_its_oxygens_on_Hf": 0.72}}, "Si_O_Si_bridges": 43, "oxygens_on_one_Si": 10, "O_O_bonds": 0}, "structure_from_the_learned_potentials": {"cell_angstrom": [10.5, 10.5, 29.0], "elements": "Si O O O O Si Si O O O Si O Si O O Si Si O Si Si O O O O O O O Si O O Si O O O O O O O Si O Si Si O O Si O Si O O O O Si O O O O Si O O O Si O O Si O O Si O O Si Si Si O Hf Hf O O O O O O O O Hf O Hf O O O O O Hf O Hf O Hf O O O O O Hf Hf O O Hf Hf O O O O O Hf Hf O O O O Hf Hf O O O O Hf Hf O O O O Hf Hf O O Hf Hf O Hf Hf O O O Hf O W O O W O O W O O O O W O O O O", "tags": "0000010110110111001010101011001011000011011001010110110111100001101001002212221211111122212121211221211122121112221111221221121112222221122122111111111111111111", "positions_angstrom": [[2.89, 8.423, 5.949], [7.888, 6.806, 6.297], [8.286, 2.009, 7.276], [9.665, 8.575, 5.801], [4.387, 8.602, 5.374], [0.621, 0.778, 15.218], [6.776, 9.222, 8.831], [4.124, 3.053, 10.124], [6.427, 4.046, 13.022], [8.072, 8.752, 7.967], [1.307, 8.516, 13.964], [10.405, 6.022, 10.676], [1.938, 3.24, 7.016], [7.394, 0.032, 9.584], [0.231, 7.365, 13.865], [9.25, 5.091, 9.974], [1.843, 8.073, 8.49], [3.144, 2.26, 6.536], [7.083, 5.31, 12.268], [1.388, 6.0, 6.491], [6.461, 2.068, 10.668], [4.971, 0.527, 5.784], [1.902, 9.121, 12.578], [1.742, 9.541, 5.592], [9.951, 3.651, 9.823], [8.966, 5.626, 8.486], [7.951, 4.973, 10.922], [7.645, 0.963, 10.881], [0.643, 9.047, 7.949], [0.4, 2.81, 6.712], [10.372, 2.132, 10.141], [2.182, 4.626, 6.253], [4.109, 8.194, 11.426], [9.17, 1.54, 11.036], [7.006, 9.18, 5.539], [5.868, 2.868, 6.228], [1.496, 6.551, 8.022], [10.315, 5.756, 6.193], [2.536, 8.066, 11.528], [6.322, 8.304, 10.101], [8.16, 8.385, 6.372], [7.226, 9.812, 13.588], [7.118, 4.561, 18.382], [10.125, 0.452, 6.321], [8.85, 5.644, 6.862], [1.432, 2.105, 10.677], [0.329, 9.528, 6.411], [1.954, 8.271, 10.052], [4.987, 1.571, 8.288], [7.531, 0.233, 12.297], [2.05, 6.647, 12.137], [9.874, 1.693, 7.293], [2.01, 1.143, 15.904], [6.095, 8.805, 12.908], [2.157, 7.042, 5.514], [5.943, 6.378, 11.825], [5.686, 7.947, 11.573], [2.229, 4.543, 10.938], [8.084, 6.025, 13.315], [5.635, 9.435, 7.704], [4.702, 1.822, 6.695], [6.578, 3.609, 8.59], [3.113, 8.473, 7.566], [1.112, 5.469, 11.593], [0.698, 9.741, 14.784], [1.97, 3.516, 8.601], [2.507, 3.224, 10.086], [10.328, 1.296, 8.778], [8.047, 4.34, 6.398], [5.546, 2.599, 9.439], [7.188, 3.207, 7.12], [5.518, 9.542, 6.09], [3.48, 2.135, 21.799], [10.479, 0.665, 23.192], [10.332, 4.596, 19.555], [6.975, 2.135, 21.803], [5.225, 4.622, 23.568], [5.23, 7.064, 23.619], [5.099, 8.792, 19.933], [5.231, 9.872, 23.565], [2.034, 3.326, 19.919], [8.35, 8.835, 14.2], [4.796, 5.892, 18.3], [3.189, 9.346, 19.399], [6.317, 4.898, 15.92], [10.402, 10.306, 19.52], [10.476, 4.663, 21.611], [10.474, 7.386, 21.806], [10.485, 9.914, 21.607], [7.446, 9.412, 17.501], [1.732, 9.869, 23.562], [6.873, 9.698, 19.449], [3.477, 4.664, 21.613], [9.042, 7.742, 18.097], [10.478, 2.138, 21.805], [3.825, 1.425, 16.386], [2.635, 7.861, 14.76], [3.478, 7.384, 21.809], [8.726, 4.622, 23.567], [9.961, 5.146, 15.234], [6.982, 7.382, 21.8], [3.262, 4.704, 18.726], [8.967, 7.011, 14.697], [1.516, 8.582, 20.011], [1.732, 1.811, 23.615], [3.48, 0.665, 23.19], [3.564, 1.854, 19.559], [8.724, 7.067, 23.626], [8.768, 8.877, 19.95], [7.004, 0.379, 14.822], [5.895, 0.958, 19.519], [3.484, 9.909, 21.608], [6.978, 5.916, 23.196], [8.726, 3.252, 22.094], [5.047, 3.303, 19.895], [2.71, 5.287, 16.705], [5.331, 7.319, 16.101], [10.453, 3.952, 17.596], [6.977, 0.667, 23.194], [8.727, 8.502, 22.091], [3.135, 8.248, 17.629], [1.725, 4.619, 23.567], [8.732, 9.875, 23.559], [6.999, 7.285, 18.677], [6.558, 3.301, 14.864], [1.727, 8.5, 22.091], [4.854, 2.384, 15.054], [1.864, 0.582, 19.617], [8.521, 0.852, 18.959], [5.226, 1.816, 23.621], [5.227, 3.254, 22.094], [5.231, 8.5, 22.092], [1.722, 7.061, 23.621], [6.978, 9.912, 21.61], [10.473, 5.915, 23.197], [7.099, 2.55, 19.109], [8.04, 6.795, 16.515], [1.728, 3.253, 22.091], [3.475, 5.914, 23.198], [10.298, 9.32, 17.892], [8.726, 1.815, 23.621], [6.979, 4.66, 21.612], [8.018, 0.552, 16.592], [9.423, 6.22, 19.264], [10.37, 3.58, 14.195], [0.164, 6.889, 16.769], [8.648, 3.102, 14.422], [3.886, 8.292, 16.032], [3.882, 0.356, 18.158], [8.806, 3.293, 19.982], [6.459, 5.956, 17.537], [4.369, 9.949, 15.69], [1.473, 5.596, 18.722], [9.854, 1.039, 16.148], [7.013, 2.208, 17.048], [0.893, 5.226, 16.708], [0.315, 4.484, 12.679], [0.422, 1.813, 13.931], [1.295, 3.748, 15.346], [3.533, 2.909, 17.79]]}, "structure_after_r2SCAN": {"cell_angstrom": [10.5, 10.5, 29.0], "elements": "Si O O O O Si Si O O O Si O Si O O Si Si O Si Si O O O O O O O Si O O Si O O O O O O O Si O Si Si O O Si O Si O O O O Si O O O O Si O O O Si O O Si O O Si O O Si Si Si O Hf Hf O O O O O O O O Hf O Hf O O O O O Hf O Hf O Hf O O O O O Hf Hf O O Hf Hf O O O O O Hf Hf O O O O Hf Hf O O O O Hf Hf O O O O Hf Hf O O Hf Hf O Hf Hf O O O Hf O W O O W O O W O O O O W O O O O", "tags": "0000010110110111001010101011001011000011011001010110110111100001101001002212221211111122212121211221211122121112221111221221121112222221122122111111111111111111", "positions_angstrom": [[2.89, 8.423, 5.949], [7.888, 6.806, 6.297], [8.286, 2.009, 7.276], [9.665, 8.575, 5.801], [4.387, 8.602, 5.374], [0.338, 0.995, 14.962], [6.776, 9.222, 8.831], [4.128, 3.098, 10.119], [6.329, 4.086, 12.926], [8.072, 8.752, 7.967], [0.94, 8.769, 13.696], [10.423, 6.099, 10.626], [1.938, 3.24, 7.016], [7.42, 0.041, 9.549], [-0.238, 7.755, 13.464], [9.245, 5.15, 9.993], [1.843, 8.073, 8.49], [3.144, 2.26, 6.536], [6.956, 5.402, 12.248], [1.388, 6.0, 6.491], [6.444, 2.041, 10.661], [4.971, 0.527, 5.784], [1.74, 9.314, 12.405], [1.742, 9.541, 5.592], [9.92, 3.693, 9.837], [8.966, 5.626, 8.486], [7.954, 5.106, 10.967], [7.672, 0.972, 10.841], [0.643, 9.047, 7.949], [0.4, 2.81, 6.712], [10.381, 2.179, 10.126], [2.182, 4.626, 6.253], [4.076, 8.412, 11.58], [9.17, 1.586, 11.004], [7.006, 9.18, 5.539], [5.868, 2.868, 6.228], [1.496, 6.551, 8.022], [10.315, 5.756, 6.193], [2.511, 8.185, 11.54], [6.259, 8.378, 10.122], [8.16, 8.385, 6.372], [7.086, 10.048, 13.615], [6.568, 4.667, 18.216], [10.125, 0.452, 6.321], [8.85, 5.644, 6.862], [1.43, 2.2, 10.695], [0.329, 9.528, 6.411], [2.029, 8.276, 10.029], [4.987, 1.571, 8.288], [7.621, 0.218, 12.253], [2.01, 6.779, 12.174], [9.874, 1.693, 7.293], [1.755, 1.2, 15.654], [6.146, 8.866, 12.934], [2.157, 7.042, 5.514], [5.8, 6.446, 11.764], [5.64, 8.041, 11.603], [2.26, 4.685, 10.867], [7.796, 6.261, 13.336], [5.635, 9.435, 7.704], [4.702, 1.822, 6.695], [6.578, 3.609, 8.59], [3.113, 8.473, 7.566], [1.13, 5.578, 11.564], [0.294, 9.989, 14.475], [1.97, 3.516, 8.601], [2.512, 3.306, 10.095], [10.328, 1.296, 8.778], [8.047, 4.34, 6.398], [5.539, 2.607, 9.438], [7.188, 3.207, 7.12], [5.518, 9.542, 6.09], [2.764, 2.433, 21.663], [9.764, 0.963, 23.056], [9.781, 4.852, 19.42], [6.26, 2.432, 21.667], [4.509, 4.92, 23.432], [4.515, 7.361, 23.483], [4.433, 9.036, 19.81], [4.516, 10.17, 23.429], [1.236, 3.562, 19.787], [8.064, 9.258, 14.672], [4.269, 5.968, 18.001], [2.53, 9.56, 19.264], [5.919, 4.876, 15.736], [9.777, 10.448, 19.342], [9.761, 4.961, 21.475], [9.758, 7.684, 21.67], [9.769, 10.212, 21.471], [6.731, 9.657, 17.4], [1.017, 10.167, 23.426], [6.167, 9.926, 19.292], [2.761, 4.961, 21.477], [8.335, 7.908, 17.964], [9.762, 2.435, 21.669], [3.454, 1.594, 16.336], [2.15, 8.13, 14.67], [2.762, 7.682, 21.673], [8.01, 4.92, 23.431], [9.967, 5.586, 14.883], [6.266, 7.68, 21.664], [2.769, 4.896, 18.644], [8.722, 7.267, 14.653], [0.781, 8.849, 19.814], [1.016, 2.108, 23.479], [2.765, 0.962, 23.054], [2.733, 2.123, 19.456], [8.008, 7.365, 23.49], [8.07, 9.128, 19.792], [6.728, 0.826, 14.601], [5.506, 1.292, 19.228], [2.768, 10.207, 21.472], [6.262, 6.214, 23.06], [8.01, 3.55, 21.958], [4.111, 3.615, 19.78], [2.162, 5.607, 16.542], [4.798, 7.361, 15.831], [9.709, 4.39, 17.426], [6.261, 0.965, 23.058], [8.012, 8.8, 21.955], [2.685, 8.413, 17.553], [1.01, 4.917, 23.431], [8.016, 10.173, 23.423], [6.377, 7.378, 18.422], [6.305, 3.188, 14.748], [1.012, 8.798, 21.955], [4.477, 2.536, 15.009], [1.134, 0.802, 19.406], [8.187, 1.125, 18.671], [4.51, 2.113, 23.485], [4.511, 3.552, 21.958], [4.515, 8.798, 21.956], [1.006, 7.359, 23.485], [6.263, 10.21, 21.474], [9.757, 6.213, 23.061], [6.834, 2.674, 18.725], [7.549, 6.844, 16.333], [1.013, 3.55, 21.955], [2.759, 6.212, 23.062], [9.421, 9.627, 17.567], [8.01, 2.113, 23.485], [6.263, 4.958, 21.476], [7.868, 0.501, 16.452], [8.888, 6.513, 19.181], [10.204, 3.745, 14.13], [-0.404, 7.228, 16.628], [8.486, 3.442, 14.388], [3.427, 8.442, 15.939], [3.304, 0.574, 18.172], [8.252, 3.546, 19.856], [5.941, 6.004, 17.243], [4.053, 10.074, 15.726], [0.948, 5.824, 18.602], [9.591, 1.305, 15.882], [6.866, 2.315, 16.718], [0.37, 5.549, 16.62], [0.384, 4.591, 12.643], [0.261, 2.03, 13.674], [0.771, 3.75, 15.561], [2.849, 3.099, 17.645]]}, "run_times": ["melt and quench of 2 cells with the learned potential PET-MAD, 64 runs (160 atoms): 2,167 to 4,503 s each on 4 vCPUs (AMD EPYC, Intel Xeon).", "r²SCAN relaxation, 128 runs (160 atoms): 120 to 863 s each on 16 vCPUs (AMD EPYC, Intel Xeon).", "HSE06 single point, 4 runs (160 atoms): 440 to 1,287 s each on 16 vCPUs (AMD EPYC, Intel Xeon)."]}